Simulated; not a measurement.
{"material": "amorphous SiO₂/largely crystalline HfO₂ with an oxide layer of 75% Ta and 25% In", "family": "dipole layers between amorphous silica and largely crystalline hafnia", "design": {"dopant": "In", "codopant": "Ta", "share": 75}, "added_cations_1e14_per_cm2": {"In": 1.81, "Ta": 5.44}, "method": "Learned potentials made this structure. NEP89 quenched the two films, and PET-MAD relaxed them, and then, with every mass set to 25 u, melted the middle of the stack at 5000 K, held it at 3200 K for 4.5 ps, cooled it to 1400 K in 9 ps and then to 100 K, and relaxed it. r²SCAN at 500 eV (PAW, Γ point, dipole correction) then relaxed it for up to 12 steps, towards 0.12 eV/Å. Atoms tagged 0 stayed where the potentials put them, and those tagged 2 moved as one body. The undoped stacks' and crystalline oxides' values were calculated beforehand in the DFT code, with the same PAW files. A threshold shift is the vacuum step of a blank, which is the same stack with a layer of HfO₂, less this stack's.", "check_against_measurements": "This method missed its check: for six elements, differences between mean shifts were 0.32 V off, where 0.25 was allowed and predicting no change gives 0.44. That supports a large change's direction, and not its size. The other quantities are unchecked. No measured shift was compared for In.", "limits": "There is no silicon channel, gate metal or fixed charge, and the layer was put at the interface by hand. The potentials have no explicit long-range electrostatics. PET-MAD's energies favour large dipoles more than r²SCAN's do, so it probably exaggerates differences between layers. The slab's free faces can set its gap. The melt's height is fixed by an assumed volume for each oxide, which the added thickness mostly repeats.", "note": "This is one small glass. Its step scatters from glass to glass by 0.6 to 1.2 V, depending on the layer, so only the mean of many is a prediction. A state's shares are as the DFT code divides it among the atoms, and another division would give other shares.", "zero_of_the_shifts": "The blank only adds HfO₂ to HfO₂, which should shift nothing, yet its vacuum step lies 0.26 ± 0.05 V from that of the stack with no layer, for an unknown cause. So the zero of these shifts is unsure by about that much, and those from the blank were mostly more negative than the measured ones. This layer's mean shift is negative from the blank and positive from the stack with no layer, so the calculation doesn't show which way it moves a threshold.", "threshold_shift_of_all_cells_V": {"mean": -0.148, "standard_error": 0.063, "cells": 125, "mean_from_the_stack_with_no_layer": 0.108}, "r2SCAN": {"vacuum_step_hafnia_less_silica_eV": -1.418, "slab_gap_eV": 3.615, "highest_filled_state_shares": {"O": 0.96, "Si": 0.0, "Hf": 0.04, "Ta": 0.0, "In": 0.0}, "lowest_empty_state_shares": {"O": 0.49, "Si": 0.02, "Hf": 0.01, "Ta": 0.16, "In": 0.32}, "threshold_shift_V": 0.622, "largest_force_left_eV_per_angstrom": 1.175, "dopants": {"In": {"effective_coordination_number": 4.18, "oxygen_bond_angstrom": 2.072, "share_of_its_oxygens_on_Si": 0.43, "share_of_its_oxygens_on_Hf": 0.0}, "Ta": {"effective_coordination_number": 4.64, "oxygen_bond_angstrom": 1.911, "share_of_its_oxygens_on_Si": 0.22, "share_of_its_oxygens_on_Hf": 0.39}}, "Si_O_Si_bridges": 44, "oxygens_on_one_Si": 8, "O_O_bonds": 0}, "structure_from_the_learned_potentials": {"cell_angstrom": [10.5, 10.5, 30.0], "elements": "O Si O O Si O O O Si O O O Si Si O O Si O O Si Si Si O O O O O O O Si Si O O Si O Si Si O Si O O O O O O O Si O O Si O Si O Si O Si O O O Si O O O Si O O Si Si O O O O O O Hf O O Hf O Hf O Hf O O Hf O O O O O O Hf O O Hf Hf O O Hf O Hf O O O O O O Hf Hf Hf O Hf O Hf Hf O Hf O O O O Hf O O O Hf Hf O O Hf O O O Hf O O Hf O O O Hf O O O O Ta Ta O O O Ta O Ta O O O O In O O In O Ta Ta O O O O O O", "tags": "11101001111001111000000001101101110011010000100011111010011010010000101122212222121121212211212111112211211111222112112211221221122212111222122111111111111111111111111111", "positions_angstrom": [[1.358, 8.843, 12.821], [10.234, 8.825, 12.788], [5.951, 6.115, 9.374], [5.727, 4.44, 7.515], [5.198, 8.482, 11.424], [9.86, 3.636, 6.116], [4.069, 10.345, 7.854], [8.993, 6.444, 10.902], [2.01, 1.581, 11.138], [6.98, 3.782, 9.892], [7.839, 5.275, 12.901], [3.89, 1.062, 5.512], [5.192, 7.603, 6.3], [6.896, 0.03, 9.822], [0.78, 4.71, 10.014], [3.162, 5.848, 9.464], [1.552, 6.028, 9.456], [2.062, 2.992, 5.864], [9.553, 6.292, 6.274], [6.739, 4.906, 8.673], [4.602, 10.347, 6.309], [10.162, 10.208, 6.742], [0.714, 2.523, 8.052], [4.682, 3.587, 5.428], [3.867, 2.398, 7.77], [9.91, 7.227, 13.307], [2.311, 0.708, 12.44], [0.279, 1.008, 5.944], [8.956, 2.396, 8.895], [9.834, 7.65, 10.181], [3.622, 2.554, 6.151], [0.933, 7.285, 10.299], [4.004, 9.25, 12.175], [9.22, 5.984, 12.429], [6.201, 0.14, 6.476], [4.479, 6.776, 9.143], [3.498, 6.072, 15.586], [0.59, 1.214, 10.424], [4.22, 1.172, 8.796], [3.215, 1.387, 10.066], [7.399, 4.626, 5.54], [4.439, 8.884, 5.602], [8.222, 4.952, 7.987], [5.248, 6.187, 5.505], [5.745, 1.054, 9.276], [1.017, 6.368, 7.981], [5.783, 4.693, 5.923], [9.318, 7.638, 8.609], [0.011, 4.964, 12.592], [0.325, 3.942, 11.362], [3.246, 9.866, 14.477], [2.718, 9.715, 12.968], [9.504, 9.792, 13.797], [8.778, 4.847, 6.44], [6.348, 9.535, 10.947], [7.301, 9.563, 6.979], [8.658, 9.953, 6.2], [1.624, 3.05, 11.74], [4.708, 6.898, 15.043], [10.303, 7.266, 7.365], [7.758, 1.166, 10.675], [10.142, 0.188, 8.296], [4.367, 7.405, 7.67], [8.136, 2.699, 10.233], [7.586, 9.566, 8.582], [0.325, 8.695, 6.711], [10.347, 1.604, 9.063], [0.586, 2.57, 6.436], [9.317, 3.258, 11.253], [6.732, 8.081, 6.577], [9.684, 8.896, 11.229], [4.4, 8.041, 10.091], [8.718, 9.466, 22.558], [5.218, 6.743, 22.757], [1.719, 8.217, 24.143], [1.601, 0.126, 19.073], [3.46, 1.821, 24.567], [10.465, 0.38, 23.037], [5.211, 4.213, 22.561], [10.465, 5.629, 23.044], [5.144, 7.914, 18.912], [5.22, 8.216, 24.148], [3.424, 5.406, 20.889], [1.663, 2.652, 18.628], [6.966, 0.379, 23.044], [1.7, 5.138, 18.918], [6.964, 1.818, 24.572], [6.696, 2.84, 20.286], [10.468, 9.512, 24.51], [1.716, 6.742, 22.755], [4.063, 3.077, 17.76], [8.683, 3.985, 20.397], [1.715, 1.493, 22.751], [8.676, 0.094, 18.939], [8.712, 2.965, 24.148], [1.672, 9.182, 20.47], [3.449, 0.134, 20.86], [6.962, 5.32, 20.925], [7.089, 1.357, 18.977], [6.273, 4.221, 14.992], [1.713, 2.965, 24.144], [6.971, 9.512, 24.52], [10.396, 8.036, 20.735], [8.728, 2.629, 18.914], [3.468, 7.073, 24.567], [5.231, 0.392, 19.008], [3.525, 2.836, 20.424], [5.158, 4.1, 20.5], [10.37, 1.352, 19.085], [3.501, 6.717, 19.196], [10.465, 1.818, 24.568], [3.466, 5.63, 23.042], [8.717, 6.743, 22.756], [3.336, 1.227, 19.074], [1.702, 3.894, 20.49], [8.715, 1.496, 22.755], [10.443, 6.65, 19.289], [0.816, 4.968, 16.521], [3.47, 9.515, 24.518], [10.469, 7.07, 24.571], [10.38, 0.095, 20.894], [8.697, 9.257, 20.441], [5.223, 9.463, 22.562], [5.216, 1.492, 22.758], [9.289, 5.162, 15.048], [8.719, 8.216, 24.145], [6.965, 5.628, 23.045], [10.497, 5.346, 20.892], [10.079, 1.287, 17.057], [3.465, 0.379, 23.041], [6.956, 4.261, 24.522], [1.722, 9.464, 22.557], [1.938, 2.596, 16.003], [5.212, 2.967, 24.146], [6.986, 8.104, 20.597], [6.995, 0.127, 20.877], [5.217, 9.321, 20.414], [8.707, 4.215, 22.564], [6.97, 7.069, 24.572], [1.713, 4.214, 22.561], [6.905, 6.648, 19.178], [10.458, 4.261, 24.518], [3.461, 4.264, 24.519], [3.686, 4.42, 15.631], [1.667, 7.728, 18.952], [2.288, 3.975, 17.228], [5.215, 3.064, 16.133], [8.83, 1.903, 14.471], [0.953, 0.269, 15.148], [3.452, 8.15, 20.702], [9.599, 0.523, 15.434], [6.972, 6.922, 17.19], [0.288, 6.174, 15.207], [8.841, 7.924, 18.693], [3.264, 0.336, 17.192], [5.837, 7.266, 12.188], [3.169, 6.138, 17.186], [6.304, 6.432, 13.945], [7.749, 7.622, 14.794], [6.512, 2.18, 17.131], [8.123, 3.71, 14.296], [10.192, 7.525, 16.345], [8.283, 8.012, 16.479], [2.726, 0.838, 15.568], [0.007, 2.818, 20.612], [5.238, 5.37, 18.981], [4.438, 1.798, 15.064], [8.266, 9.884, 16.317], [8.716, 5.422, 19.01], [2.134, 6.369, 14.707]]}, "structure_after_r2SCAN": {"cell_angstrom": [10.5, 10.5, 30.0], "elements": "O Si O O Si O O O Si O O O Si Si O O Si O O Si Si Si O O O O O O O Si Si O O Si O Si Si O Si O O O O O O O Si O O Si O Si O Si O Si O O O Si O O O Si O O Si Si O O O O O O Hf O O Hf O Hf O Hf O O Hf O O O O O O Hf O O Hf Hf O O Hf O Hf O O O O O O Hf Hf Hf O Hf O Hf Hf O Hf O O O O Hf O O O Hf Hf O O Hf O O O Hf O O Hf O O O Hf O O O O Ta Ta O O O Ta O Ta O O O O In O O In O Ta Ta O O O O O O", "tags": "11101001111001111000000001101101110011010000100011111010011010010000101122212222121121212211212111112211211111222112112211221221122212111222122111111111111111111111111111", "positions_angstrom": [[1.292, 9.039, 12.872], [10.172, 8.944, 12.801], [5.958, 6.124, 9.358], [5.727, 4.44, 7.515], [5.164, 8.552, 11.542], [9.86, 3.636, 6.116], [4.069, 10.345, 7.854], [8.884, 6.554, 10.924], [2.008, 1.67, 11.121], [6.965, 3.777, 9.884], [7.746, 5.461, 13.012], [3.89, 1.062, 5.512], [5.192, 7.603, 6.3], [6.884, 0.038, 9.819], [0.723, 4.721, 9.94], [3.143, 5.865, 9.451], [1.53, 6.041, 9.458], [2.062, 2.992, 5.864], [9.553, 6.292, 6.274], [6.739, 4.906, 8.673], [4.602, 10.347, 6.309], [10.162, 10.208, 6.742], [0.714, 2.523, 8.052], [4.682, 3.587, 5.428], [3.867, 2.398, 7.77], [9.797, 7.353, 13.312], [2.346, 0.865, 12.452], [0.279, 1.008, 5.944], [8.947, 2.382, 8.888], [9.802, 7.69, 10.194], [3.622, 2.554, 6.151], [0.892, 7.283, 10.316], [3.933, 9.289, 12.288], [9.142, 6.075, 12.448], [6.201, 0.14, 6.476], [4.479, 6.776, 9.143], [3.101, 6.673, 15.733], [0.595, 1.244, 10.425], [4.22, 1.172, 8.796], [3.217, 1.412, 10.06], [7.399, 4.626, 5.54], [4.439, 8.884, 5.602], [8.222, 4.952, 7.987], [5.248, 6.187, 5.505], [5.751, 1.072, 9.249], [1.017, 6.368, 7.981], [5.783, 4.693, 5.923], [9.318, 7.638, 8.609], [-0.044, 5.104, 12.461], [0.269, 4.014, 11.32], [3.081, 10.173, 14.588], [2.668, 9.884, 13.054], [9.417, 9.892, 13.835], [8.778, 4.847, 6.44], [6.262, 9.593, 10.945], [7.301, 9.563, 6.979], [8.658, 9.953, 6.2], [1.594, 3.144, 11.689], [4.363, 7.243, 14.981], [10.303, 7.266, 7.365], [7.749, 1.166, 10.672], [10.142, 0.188, 8.296], [4.367, 7.405, 7.67], [8.127, 2.697, 10.226], [7.586, 9.566, 8.582], [0.325, 8.695, 6.711], [10.347, 1.604, 9.063], [0.586, 2.57, 6.436], [9.291, 3.276, 11.238], [6.732, 8.081, 6.577], [9.679, 8.971, 11.22], [4.429, 7.943, 10.231], [8.196, 9.983, 22.692], [4.696, 7.26, 22.891], [1.197, 8.734, 24.277], [1.112, 0.58, 19.191], [2.938, 2.338, 24.701], [9.943, 0.898, 23.171], [4.689, 4.73, 22.695], [9.943, 6.146, 23.178], [4.682, 8.419, 19.084], [4.698, 8.733, 24.282], [2.936, 5.905, 21.039], [1.158, 3.083, 18.729], [6.444, 0.896, 23.178], [1.364, 5.597, 19.019], [6.442, 2.336, 24.706], [6.226, 3.376, 20.416], [9.946, 10.029, 24.644], [1.194, 7.259, 22.889], [3.674, 3.48, 17.936], [8.193, 4.472, 20.501], [1.193, 2.01, 22.885], [8.147, 0.55, 19.034], [8.19, 3.482, 24.282], [1.166, 9.667, 20.615], [2.94, 0.645, 20.994], [6.44, 5.853, 21.052], [6.594, 1.848, 19.151], [6.085, 4.658, 15.222], [1.19, 3.482, 24.278], [6.449, 10.029, 24.654], [9.864, 8.539, 20.831], [8.255, 3.096, 19.004], [2.946, 7.59, 24.701], [4.74, 0.876, 19.157], [3.022, 3.321, 20.53], [4.635, 4.597, 20.638], [9.87, 1.798, 19.167], [2.999, 7.221, 19.291], [9.942, 2.335, 24.702], [2.944, 6.146, 23.176], [8.195, 7.26, 22.89], [2.848, 1.691, 19.185], [1.206, 4.384, 20.614], [8.193, 2.013, 22.889], [9.98, 7.127, 19.382], [0.558, 5.4, 16.66], [2.948, 10.032, 24.652], [9.947, 7.587, 24.705], [9.857, 0.61, 21.005], [8.188, 9.769, 20.607], [4.701, 9.98, 22.696], [4.694, 2.009, 22.892], [9.521, 5.013, 14.86], [8.197, 8.733, 24.279], [6.443, 6.145, 23.179], [10.022, 5.82, 20.973], [9.651, 1.515, 17.085], [2.943, 0.896, 23.175], [6.434, 4.778, 24.656], [1.2, 9.981, 22.691], [1.652, 2.958, 16.083], [4.69, 3.484, 24.28], [6.493, 8.604, 20.765], [6.502, 0.65, 21.025], [4.708, 9.821, 20.567], [8.184, 4.732, 22.698], [6.448, 7.586, 24.706], [1.19, 4.731, 22.695], [6.356, 7.15, 19.338], [9.936, 4.778, 24.652], [2.939, 4.781, 24.653], [3.329, 4.991, 15.922], [1.169, 8.212, 19.138], [1.884, 4.327, 17.317], [4.842, 3.574, 16.306], [8.42, 2.037, 14.481], [0.708, 0.734, 15.099], [2.957, 8.665, 20.828], [9.335, 0.75, 15.422], [6.42, 7.474, 17.256], [-0.197, 6.563, 15.384], [8.292, 8.405, 18.85], [2.829, 0.742, 17.285], [5.924, 7.52, 12.466], [2.858, 7.008, 17.285], [6.189, 6.682, 14.264], [8.02, 7.338, 15.19], [6.087, 2.63, 17.29], [7.867, 3.925, 14.428], [9.798, 7.533, 16.974], [7.978, 8.27, 16.806], [2.481, 1.2, 15.596], [-0.491, 3.302, 20.7], [4.74, 5.848, 19.097], [4.146, 2.297, 15.198], [8.007, 10.018, 16.22], [8.183, 5.908, 19.121], [1.644, 6.96, 14.945]]}, "run_times": ["melt and quench of 2 cells with the learned potential PET-MAD, 64 runs (170 atoms): 2,376 to 5,275 s each on 4 vCPUs (AMD EPYC, Intel Xeon).", "r²SCAN relaxation, 128 runs (170 atoms): 103 to 959 s each on 16 vCPUs (AMD EPYC, Intel Xeon).", "HSE06 single point, 4 runs (170 atoms): 453 to 756 s each on 16 vCPUs (AMD EPYC, Intel Xeon)."]}